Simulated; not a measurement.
{"property": "migration barrier, by several methods", "host": "Ga2O3", "host_structure": "β-phase", "defect": "interstitial Cl", "charge": 1, "unpaired_electrons": 0, "definition": "The highest point of the lowest path that was found on which the guest can travel without end in at least one direction, counted from the defect's lowest form (a form is a relaxed local minimum), at a fixed charge and spin. As for diffusion in equilibrium, the path needn't pass through that form, though a guest that starts there has to get out of it first. The guest may take a host atom's site while that atom stays beside it (within 3.3 Å for the lowest form, unless the path has a lower one, and about 4.5 Å on the way, or 0.3 Å more in the larger cell). It leaves out the energy to form the defect, and any trapping at others. That path is r²SCAN's, for travel along [0 1 0]. A rough first look in r²SCAN tried the charges +1 and −1. This one was taken as the lowest of those over part of the gap. It needn't be the stable one at a given Fermi level.", "in_every_method": "The structures are r²SCAN's, in fixed supercells on the host's r²SCAN lattice, and the other methods' values are at those. A method shares the doubts of those that it builds on. There is no zero-point, thermal or spin–orbit term, and the two functionals have no added dispersion term. The values are for supercells with no spin polarisation, and a state with opposite moments on two parts of the defect can be lower. A charged cell has a uniform background, and no correction, which would nearly cancel in a barrier.", "check_against_measurements": "The only measured barriers of interstitials in oxides were of H, Li and He in TiO₂, SnO₂ and In₂O₃. The methods agreed far better with each other than with those. The search can miss a lower form or path, which no later method would mend, and a measured barrier can include trapping or be along a harder direction.", "methods": [{"method": "r²SCAN", "program": "dft", "how": "Plane-wave PAW DFT, on the host's r²SCAN lattice, with the supercell fixed and all atoms free. Forms were relaxed from many starts and joined by climbing-image elastic bands, in r²SCAN at 420 eV, in 90 sites with one mean-value k-point. The search then went on from its low forms and hops in 240 sites with one mean-value k-point. In all it took 137 relaxations and 92 bands in r²SCAN. r²SCAN's barrier is from single points on the deciding structures, at 520 eV with 2×2×2 k-points. Those runs were made earlier, and aren't among the times below.", "known_error": "It missed 5 measured barriers in oxides by 0.42 eV on average (at worst 1.16 too low).", "barrier_eV": 0.29}, {"method": "HSE06", "program": "dft", "how": "r²SCAN's value, plus the change from r²SCAN to HSE06 in self-consistent single points, in 90 sites at 520 eV with one mean-value k-point.", "known_error": "It missed 5 measured barriers in oxides by 0.44 eV on average (at worst 1.17 too low).", "barrier_eV": 0.31}, {"method": "RPA+ on r²SCAN's orbitals", "program": "dft", "how": "r²SCAN's value, plus the change from r²SCAN to exact exchange with random-phase correlation and a local short-range correction, evaluated once on r²SCAN's orbitals. That is for the whole cell of 90 sites at 500 eV, without the cores' correlation, at the one k-point (½, ½, 0).", "known_error": "It missed 5 measured barriers in oxides by 0.47 eV on average (at worst 1.16 too low). Another k-point moved its change by up to 0.24 eV in a test with a small gap, and by 0.03 or less in four others.", "barrier_eV": 0.37, "each_run_with_its_scf": ["27.0 minutes on 32 vCPUs, with 22 GiB", "28.1 minutes on 32 vCPUs, with 22 GiB"]}, {"method": "RPA+ on HSE06's orbitals", "program": "dft", "how": "HSE06's value, plus the change from HSE06 to exact exchange with random-phase correlation and a local short-range correction, evaluated once on HSE06's orbitals. That is for the whole cell of 90 sites at 500 eV, without the cores' correlation, at the one k-point (½, ½, 0).", "known_error": "It missed 5 measured barriers in oxides by 0.47 eV on average (at worst 1.16 too low). Other k-points moved its change by up to 0.05 eV in five hops in Si and Ge.", "barrier_eV": 0.34, "each_run_with_its_scf": ["24.0 minutes on 32 vCPUs, with 32 GiB", "22.6 minutes on 32 vCPUs, with 32 GiB"]}, {"method": "CCSD(T) embedded in RPA+", "program": "dft", "how": "The value in RPA+ on HSE06's orbitals, plus the change when coupled cluster with singles, doubles and perturbative triples replaces it for 72 electrons on and around 1 Cl, 2 O and 5 Ga, in the same cell and at the same k-point. It keeps about 8 to 11 virtual natural orbitals for each occupied one, with an MP2 correction for more. The rest of the crystal stays in RPA+.", "known_error": "It missed 5 measured barriers in oxides by 0.46 eV on average (at worst 1.13 too low). A larger region or more virtual orbitals moved it by up to 0.03 eV in five simple closed-shell hops.", "barrier_eV": 0.32, "each_run_with_its_scf_and_rpa": ["72.9 minutes on 32 vCPUs, with 39 GiB", "68.0 minutes on 32 vCPUs, with 43 GiB"]}], "warnings_in_those_runs": {"correlation_precision": "With these settings, the correlated method runs partly below double precision."}, "structures": {"about": "r²SCAN's places in the smaller cell, in Å, of the atoms near the change, at the minimum and then at the saddle, where like atoms are paired by nearness. The saddle needn't lie beside the minimum, so the arrows needn't show a single hop, and an atom's periodic image may be nearer to the guest than the place that is shown. A star marks CCSD(T)'s region.", "unit_cell_ang": [[12.255, 0.0, 0.0], [0.0, 3.039, 0.0], [-1.386, 0.0, 5.64]], "supercell_ang": [[0.0, -9.117, 0.0], [7.513, -4.558, -5.64], [10.869, 0.0, 5.64]], "atoms": ["Cl* 0.00 0.00 0.00 → -0.43 -0.06 0.47", "O* -0.48 2.95 0.34 → 0.34 2.94 -0.22", "O* 0.71 2.97 -0.47 → 0.89 -0.06 -0.47", "Ga* 0.72 2.98 1.78 → 0.74 2.96 1.57", "Ga* 0.72 4.57 -1.51 → 0.64 4.50 -1.32", "Ga* 0.81 1.52 -1.73 → 0.78 1.56 -1.55", "Ga* 0.71 -1.70 -1.51 → 0.78 -1.68 -1.55", "Ga* 0.94 -0.07 2.06 → 1.03 -0.06 2.37", "O 0.84 -0.09 -2.79 → 0.82 -0.06 -2.88", "O 2.53 -1.57 -0.97 → 2.65 -1.61 -1.11", "O 2.60 1.43 -1.06 → 2.65 1.49 -1.11", "O 0.84 3.01 -2.94 → 0.82 3.00 -2.80", "O -2.30 1.44 1.12 → -2.32 1.46 1.11", "O -2.25 4.52 1.11 → -2.09 4.50 1.05", "O -2.16 -1.59 1.06 → -2.32 -1.58 1.11", "O 2.60 4.52 -1.08 → 2.54 4.50 -1.00", "O -0.60 -0.05 3.01 → -0.62 -0.06 3.12", "Ga 3.57 -0.07 -0.70 → 3.56 -0.06 -0.72", "O -0.62 2.97 3.04 → -0.57 2.95 2.89", "Ga -2.50 1.49 -0.71 → -2.58 1.47 -0.72", "Ga -2.51 4.49 -0.70 → -2.58 4.50 -0.71", "Ga -2.49 2.98 2.26 → -2.48 2.99 2.24", "O -1.18 1.49 -2.08 → -1.20 1.45 -2.01", "Ga 3.54 2.99 -0.72 → 3.56 3.01 -0.69", "O -1.19 4.49 -2.04 → -1.23 4.50 -2.00", "Ga -2.49 -0.07 2.24 → -2.60 -0.06 2.32", "O -1.21 -1.60 -2.06 → -1.20 -1.57 -2.01", "Ga -2.56 -1.59 -0.73 → -2.58 -1.59 -0.72", "O 1.79 1.51 1.90 → 1.81 1.48 1.87", "O 1.74 4.49 1.83 → 1.73 4.50 1.85", "O 1.79 -1.64 1.89 → 1.81 -1.59 1.87", "O 0.31 6.00 -0.25 → 0.34 6.06 -0.22"]}, "run_times": ["r²SCAN single point, in the DFT code, 2 runs (91 atoms): 7 to 11 s each on 16 vCPUs (AMD EPYC).", "HSE06 single point, in the DFT code, 2 runs (91 atoms): 42 to 44 s each on 16 vCPUs (AMD EPYC).", "RPA+ single point on r²SCAN's orbitals, in the DFT code, 2 runs (91 atoms): 1,621 to 1,686 s each on 32 vCPUs (AMD EPYC).", "RPA+ single point on HSE06's orbitals, in the DFT code, 2 runs (91 atoms): 1,361 to 1,444 s each on 32 vCPUs (AMD EPYC).", "CCSD(T) within RPA+ single point on HSE06's orbitals, in the DFT code, 2 runs (91 atoms): 4,082 to 4,375 s each on 32 vCPUs (AMD EPYC)."]}